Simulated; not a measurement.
{"material": "amorphous Ge₁₄Sb₁₄As₈Te₆₄", "family": "selector and phase-change alloys", "design": {"base": "Te", "second": "Ge", "second_percent": 14, "third": "Sb", "third_percent": 14, "fourth": "As", "fourth_percent": 8}, "nominal_atomic_percent": {"As": 8.0, "Ge": 14.0, "Sb": 14.0, "Te": 64.0}, "method": "One cell of this glass, which learned potentials quenched from the melt and DFT then relaxed. One cell's values scatter about the glass's. The melts were cooled under a load, which was chosen to bring six trial glasses near their measured densities. So fast a quench leaves more disorder than a real glass has, and the composition may really crystallise or unmix. VASP then calculated the cells in r²SCAN+rVV10 at one k-point, without spin. A cell counts as relaxed if no force is over 0.15 eV/Å. A learned potential proposes how the ions follow a strain or a field, and directions in which it slides are pinned. That can leave one cell's modulus a fifth too high. The moduli are Voigt's averages, an upper bound. Neighbours are counted within 0.4 Å of the sum of their covalent radii but not across four-membered rings, and their means are over the atoms. The mean bond length averages each kind of bond's median. The formation energy is from the elements' crystals and molecules, whose runs had their own cutoff and k-meshes, with no correction. The electrons' responses are plain r²SCAN's. The spectrum is of independent electrons on a finer mesh, with the empty bands raised by HSE06's shift. Tauc's line is fitted where α is 100,000 to 400,000 per cm. The index is at 1550 nm, from that spectrum alone. The index leaves out the defects' absorption, below the Tauc gap or under 0.25 eV in r²SCAN. A nearly gapless cell's index can be a fifth from the others'.", "check_against_measurements": {"summary": "Against measurements on chalcogenide films and glasses, this method's mean error, and its root-mean-square error in a change, were: density 3% low and 4% (32 cases, and 1 with no value); Young's modulus 14% low and 20% (32 cases); index 7% high and 11% (18 cases); dielectric constant κ 4% high and 24% (8 cases, and 2 with no value); Tauc gap 22% low and 29% (27 cases). Over amorphous materials of all sorts, they were 1% high and 2% for 50 bond lengths, and 1% high and 13% for 53 coordination numbers. Between like materials the Tauc gap did no better than predicting no change. There were too few cases to judge dielectric constant κ. No formation energy or thermal conductivity was compared.", "properties": {"density": {"bar": "met", "least_change_taken_as_resolved": "10%"}, "Young's modulus": {"bar": "missed, with an error in a change of 20%, against a bar of 13% and 44% for predicting no change", "least_change_taken_as_resolved": "22%"}, "refractive index": {"bar": "missed, with an error in a change of 11%, against a bar of 3.5% and 22% for predicting no change", "least_change_taken_as_resolved": "13%"}, "mean bond length": {"bar": "missed, with an error in a change of 2.7% among films, against a bar of 2% and 22% for predicting no change", "least_change_taken_as_resolved": "4%"}, "mean coordination number": {"bar": "missed, with an error in a change of 13% (15% among films), against a bar of 10% and 69% for predicting no change", "least_change_taken_as_resolved": "17%"}}, "failed": {"Tauc gap, between like materials": "an error in a change of 29%, against a bar of 9% and 24% for predicting no change"}}, "atoms_in_the_cell": {"As": 8, "Ge": 14, "Sb": 14, "Te": 64}, "density_g_per_cm3": 5.565, "youngs_modulus_gpa": 17.887, "mean_coordination": 2.68, "mean_bond_length_angstrom": 2.76, "formation_energy_ev_per_atom": 0.044, "bulk_modulus_gpa": 17.294, "shear_modulus_gpa": 6.737, "failures": [], "structure_from_the_learned_potential": {"cubic_cell_side_angstrom": 14.938, "positions_angstrom": {"As": [[10.054, 0.149, 12.982], [2.735, 13.795, 14.412], [14.217, 11.495, 4.008], [13.364, 6.846, 10.612], [10.236, 12.734, 5.663], [5.578, 11.554, 7.871], [8.881, 3.838, 14.583], [3.705, 10.013, 7.391]], "Ge": [[13.777, 6.102, 4.933], [14.733, 14.117, 0.267], [5.176, 8.12, 6.816], [3.702, 5.085, 14.313], [9.816, 1.531, 8.912], [10.165, 1.739, 14.852], [3.726, 12.84, 1.579], [0.109, 1.421, 8.935], [6.677, 2.869, 0.225], [14.662, 13.941, 4.093], [12.264, 0.044, 11.721], [13.833, 13.773, 7.622], [9.527, 5.137, 6.772], [5.981, 10.282, 9.946]], "Sb": [[3.647, 9.449, 14.813], [14.934, 11.186, 14.921], [9.241, 11.948, 12.451], [11.302, 3.949, 12.151], [2.978, 1.968, 11.857], [6.171, 14.654, 9.938], [12.668, 10.944, 10.493], [0.265, 2.498, 4.98], [6.878, 10.175, 3.979], [1.83, 5.632, 2.679], [11.286, 9.281, 13.914], [8.085, 3.251, 4.118], [4.803, 6.932, 11.132], [1.842, 5.453, 7.045]], "Te": [[9.287, 11.047, 0.196], [7.257, 8.052, 9.769], [2.078, 1.068, 6.932], [6.535, 2.714, 6.704], [1.796, 11.149, 2.21], [9.281, 11.975, 8.003], [1.113, 0.402, 2.358], [1.472, 3.717, 9.635], [2.086, 3.486, 0.595], [0.114, 8.255, 0.784], [7.602, 9.162, 6.527], [12.536, 11.424, 1.923], [5.482, 3.717, 12.943], [8.173, 4.186, 8.834], [10.681, 3.148, 5.616], [12.642, 11.628, 6.253], [9.778, 10.751, 4.025], [9.93, 5.891, 10.64], [3.973, 10.513, 4.677], [1.063, 14.83, 11.009], [12.396, 7.9, 1.425], [5.618, 11.201, 0.906], [14.805, 9.403, 7.966], [12.601, 12.379, 12.905], [6.869, 0.257, 0.312], [12.589, 2.464, 0.516], [7.739, 5.922, 5.036], [14.227, 1.205, 13.391], [8.6, 1.657, 11.429], [9.13, 0.635, 2.055], [3.549, 9.354, 10.392], [9.486, 7.079, 13.726], [1.388, 13.431, 6.112], [0.453, 11.702, 9.451], [11.664, 7.593, 4.925], [0.833, 7.188, 9.395], [5.496, 6.459, 0.771], [2.32, 6.607, 12.792], [4.623, 5.918, 8.047], [4.544, 14.028, 3.785], [11.132, 7.0, 7.623], [3.886, 13.14, 9.119], [5.566, 3.673, 2.415], [7.134, 13.017, 3.809], [9.072, 7.261, 1.575], [13.787, 5.235, 12.615], [0.993, 7.56, 5.002], [2.939, 3.93, 4.717], [4.509, 7.765, 4.278], [6.389, 11.608, 12.119], [12.34, 14.178, 1.399], [4.655, 2.077, 9.608], [9.853, 4.594, 1.962], [7.348, 0.127, 7.335], [12.265, 2.486, 9.981], [13.904, 4.307, 6.865], [5.95, 8.349, 13.539], [13.943, 8.916, 12.092], [11.11, 13.792, 9.251], [12.898, 0.463, 5.338], [4.701, 14.845, 13.056], [2.512, 11.517, 13.064], [10.014, 9.601, 11.114], [14.109, 4.698, 2.764]]}}, "structure_relaxed_by_dft": {"cubic_cell_side_angstrom": 15.077, "positions_angstrom": {"As": [[10.238, 0.157, 12.946], [2.718, 13.909, 14.555], [14.3, 11.633, 4.082], [13.508, 7.095, 10.733], [10.378, 12.842, 5.522], [5.609, 11.664, 7.949], [8.956, 3.783, 14.658], [3.717, 10.092, 7.499]], "Ge": [[13.918, 6.157, 5.018], [14.934, 14.257, 0.275], [5.166, 8.168, 6.903], [3.736, 5.059, 14.465], [9.937, 1.592, 9.029], [10.326, 1.699, 14.888], [3.702, 12.933, 1.623], [0.108, 1.407, 9.051], [6.746, 2.805, 0.169], [14.892, 14.047, 4.199], [12.46, 0.155, 11.69], [13.827, 14.001, 7.628], [9.579, 5.184, 6.78], [6.079, 10.476, 10.084]], "Sb": [[3.607, 9.543, 15.04], [15.027, 11.264, 0.096], [9.272, 12.078, 12.585], [11.325, 4.071, 12.184], [3.027, 1.914, 11.931], [6.238, 14.821, 10.075], [12.932, 11.175, 10.731], [0.301, 2.525, 4.987], [6.982, 10.276, 4.101], [1.842, 5.67, 2.743], [11.294, 9.286, 14.004], [8.14, 3.185, 4.208], [4.87, 7.046, 11.486], [1.891, 5.463, 7.179]], "Te": [[9.398, 11.128, 0.181], [7.596, 8.324, 10.207], [2.036, 1.083, 7.014], [6.519, 2.663, 6.753], [1.797, 11.199, 2.297], [9.402, 12.266, 7.892], [1.201, 0.356, 2.439], [1.461, 3.667, 9.739], [1.975, 3.594, 0.567], [0.059, 8.373, 0.934], [7.61, 9.148, 6.661], [12.595, 11.7, 2.01], [5.48, 3.684, 13.049], [8.277, 4.155, 8.856], [10.755, 3.214, 5.597], [12.73, 11.77, 6.294], [9.883, 10.656, 4.141], [10.012, 5.934, 10.532], [3.964, 10.623, 4.817], [1.136, 14.88, 11.056], [12.41, 8.132, 1.377], [5.599, 11.244, 1.023], [14.93, 9.437, 8.034], [12.699, 12.598, 13.108], [7.021, 0.203, 0.214], [12.761, 2.577, 0.276], [7.775, 5.915, 5.016], [14.444, 1.204, 13.489], [8.663, 1.668, 11.49], [9.294, 0.536, 1.932], [3.697, 9.461, 10.525], [9.48, 7.095, 13.84], [1.452, 13.511, 6.196], [0.344, 11.782, 9.504], [11.855, 7.72, 5.024], [0.852, 7.264, 9.507], [5.534, 6.337, 0.844], [2.392, 6.566, 12.838], [4.735, 5.987, 8.199], [4.656, 14.206, 3.744], [11.226, 7.02, 7.675], [3.942, 13.217, 9.254], [5.579, 3.643, 2.328], [7.209, 13.15, 3.778], [9.097, 7.256, 1.51], [13.767, 5.413, 12.703], [1.03, 7.556, 5.108], [2.964, 3.93, 4.77], [4.503, 7.883, 4.363], [6.451, 11.836, 12.262], [12.525, 14.444, 1.416], [4.667, 2.071, 9.652], [9.87, 4.568, 1.889], [7.466, 0.114, 7.455], [12.408, 2.573, 10.083], [14.078, 4.325, 6.944], [5.962, 8.471, 13.795], [14.195, 9.068, 12.285], [11.399, 13.89, 9.361], [13.057, 0.47, 5.336], [4.706, 14.934, 13.192], [2.434, 11.609, 13.276], [9.878, 9.812, 10.884], [14.253, 4.739, 2.833]]}}, "run_times": ["melt and quench on a learned NEP in LAMMPS, and an anneal on PET-MAD-S 1.6, 6 runs (100 atoms): 1,112 to 1,157 s each on 4 vCPUs (AMD EPYC).", "r²SCAN+rVV10 relaxation in VASP, 6 runs (100 atoms): 993 to 1,723 s each on 16 vCPUs (AMD EPYC).", "r²SCAN response to a field in VASP, with no result, 3 runs: 124 to 11,219 s each on 16 vCPUs (AMD EPYC).", "r²SCAN+rVV10 elastic constants in VASP, 6 runs (100 atoms): 860 to 1,902 s each on 16 vCPUs (AMD EPYC, Intel Xeon).", "HSE06 levels in VASP, 4 runs (100 atoms): 244 to 278 s each on 16 vCPUs (AMD EPYC, Intel Xeon).", "r²SCAN optical spectrum in VASP, 4 runs (100 atoms): 575 to 871 s each on 16 vCPUs (AMD EPYC).", "r²SCAN response to a field in VASP (100 atoms): 4,563 s on 16 vCPUs (AMD EPYC).", "r²SCAN+rVV10 force constants in VASP (100 atoms): 959 s on 16 vCPUs (AMD EPYC)."]}